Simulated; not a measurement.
{"formula": "K3La2CeTe6", "space_group": "C2/m", "property": "magnetic ground state among collinear orders", "method": {"name": "r²SCAN+rVV10", "program": "dft", "known_error": "On compounds of Ce, Yb and the actinides in our tests, it told rightly whether a magnet has a net moment or is an antiferromagnet in 29 of 41, and gave moments to 30 of 43 that have no magnetic order. Its competing phases and elements may have used any of our builds. Put on one zero, their energies agreed within 0.13 meV per atom in nine of ten, but about one magnetic run in fifty ended in another state."}, "notes": ["The moments are spins alone, and a site's is that within a sphere whose radius is about 0.4 of its atom's shortest bond.", "The values with spin–orbit coupling rest on a further run, with no atom moved and the spins started along c. All the others leave it out. A small change in Ce's spin doesn't show that the coupling matters little.", "r²SCAN leaves the 4f electron of trivalent Ce at the Fermi level, which can make an insulator a metal. A partly filled 4f shell has several states in r²SCAN, and a calculation can end in one that is up to 0.1 eV per atom above the lowest.", "The moment on Ce is the spin alone, without the orbital moment, which opposes the spin and is usually larger."], "caution": "Some of these results are doubtful; see the notes after them.", "structure": {"cell": {"a": 8.092, "b": 14.016, "c": 8.512, "beta": 108.48}, "sites": [["K", "2a", 0, 0, 0], ["K", "4g", 0, 0.3328, 0], ["La", "4h", 0, 0.1666, 0.5], ["Ce", "2d", 0, 0.5, 0.5], ["Te", "4i", 0.2423, 0, 0.72], ["Te", "8j", 0.2388, 0.3345, 0.7199]], "relaxed_in": "r²SCAN+rVV10", "starting_structure": "a calculated one from the Alexandria database"}, "values": {"magnetic_order": "ferromagnetic", "kind_of_order_is_decided_in_this_method": false, "net_moment_μB_per_formula_unit": 1.0, "magnetisation_T": 0.025, "site_moments_μB": {"Ce": 1.04}, "with_spin_orbit": {"sizes_of_spin_moments_μB": {"Ce": 1.03}, "net_spin_moment_μB_per_formula_unit": 0.99}, "without_it_on_the_same_k_points": {"sizes_of_spin_moments_μB": {"Ce": 1.04}, "net_spin_moment_μB_per_formula_unit": 1.0}, "list_of_orders": [{"order": "spins opposed in none of the Ce–Ce pairs at 8.09 Å and all at 8.51 Å", "energy_meV_per_magnetic_atom": 0.0}, {"order": "parallel spins", "energy_meV_per_magnetic_atom": 0}, {"order": "spins opposed in 2/3 of the Ce–Ce pairs at 8.09 Å and none at 8.51 Å", "energy_meV_per_magnetic_atom": 0.0}, {"order": "spins opposed in 2/3 of the Ce–Ce pairs at 8.09 Å and all at 8.51 Å", "energy_meV_per_magnetic_atom": 0.1}]}, "ground_state": {"method": "r²SCAN+rVV10", "program": "dft", "energy_above_hull_meV_per_atom": 0}, "notes_on_the_results": {"notes": ["By their coarse meshes of k-points, the list's energies can be several meV off.", "The magnetic order is undecided, since the lowest states are too close to rank with confidence. One of them has opposed spins and no net moment, and the values are for another. The spins lie 8.1 Å or more apart and hardly couple, so they would be paramagnetic at all but the lowest temperatures.", "This is the lowest state found from seven collinear starts. The list's distances and energies, per Ce, are from rougher runs with fewer k-points, on the structure relaxed from parallel spins. With the full k-points, and relaxed only where that promised a gain, the best other state lies within 0.1 meV per Ce of it. The list leaves out the state without moments, which lies at +706.", "Beside the open 4f shell of trivalent Ce, the gap in r²SCAN+rVV10 usually opens at the 4f levels, and one of this size was typically a third of HSE06's in our tests."]}}